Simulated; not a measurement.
{"formula": "NbNi2Ir", "space_group": "Pmmn", "property": "relaxed structure and formation energy", "method": {"name": "r²SCAN", "program": "dft", "known_error": "On alloys and other crystals with few anions or none in our tests, it missed measured formation enthalpies by 0.05 eV per atom and volumes by 1.5% on average. Its competing phases and elements may have used any of our builds. Put on one zero, their energies agreed within 0.13 meV per atom in nine of ten, but about one magnetic run in fifty ended in another state."}, "notes": ["A learned potential took the relaxation's first steps, and DFT finished it. No distortion of lower symmetry was looked for, except any that an order of spins or orbitals brings, so the crystal may be unstable against one.", "The values with spin–orbit coupling rest on a further run, with no atom moved. All the others leave it out.", "The hull is built from a list of measured and predicted phases of these elements, in the same method. Most of those were relaxed by a learned potential and then loosely by DFT, which in a few left the potential's cell as it was.", "In our tests the cohesive energies of 22 transition metals missed by 0.4 eV per atom on average, and a compound carries its elements' errors in proportion.", "The states at the Fermi level are averaged over about 0.1 eV.", "The formation energy is relative to bcc Nb, ferromagnetic fcc Ni and fcc Ir."], "values": {"formation_energy_eV_per_atom": -0.408, "energy_above_hull_meV_per_atom": 28, "cohesive_energy_eV_per_atom": 6.12, "band_gap_eV": 0.0, "states_at_fermi_level_per_eV_per_atom": 0.4, "unenhanced_sommerfeld_coefficient_mJ_per_K2_per_mol_of_atoms": 0.95, "density_g_per_cm3": 12.78, "volume_Å3_per_atom": 13.07, "magnetic_order": "none", "formation_energy_with_spin_orbit_eV_per_atom": -0.408, "band_gap_with_spin_orbit_eV": 0.0, "states_at_fermi_level_with_spin_orbit_per_eV_per_atom": 0.41, "dimensions_of_bonding": 3, "is_polar": false, "nearest_neighbours_Å": {"Ni–Ir": 2.55, "Nb–Ni": 2.65}, "neighbours": {"Nb": "8 Ni (6 at 2.65 and 2 at 2.67 Å) and 4 Ir at 2.66 Å [anticuboctahedron]", "Ni": "4 Ir (1 at 2.55, 2 at 2.61 and 1 at 2.78 Å), 4 Ni (2 at 2.58, 1 at 2.64 and 1 at 2.67 Å) and 4 Nb (3 at 2.65 and 1 at 2.67 Å) [anticuboctahedron]", "Ir": "8 Ni (2 at 2.55, 4 at 2.61 and 2 at 2.78 Å) and 4 Nb at 2.66 Å [anticuboctahedron]"}, "shortest_distances_of_other_pairs_Å": {"Nb–Nb": 3.71, "Ir–Ir": 3.81}, "lowest_mixture_of_other_formulas": [{"formula": "NbNi3", "space_group": "Pmmn", "share_of_atoms": 0.667, "formation_energy_eV_per_atom": -0.281, "structure_is_from": "the Materials Project"}, {"formula": "NbIr3", "space_group": "P6_3/mmc", "share_of_atoms": 0.333, "formation_energy_eV_per_atom": -0.687, "structure_is_by_analogy": true}], "energy_above_that_mixture_meV_per_atom": 9}, "structure": {"origin_choice": 2, "cell": {"a": 4.266, "b": 5.309, "c": 4.618}, "sites": [["Nb", "2a", 0.25, 0.25, 0.1593], ["Ni", "4e", 0.25, 0.0013, 0.6571], ["Ir", "2b", 0.25, 0.75, 0.1851]], "relaxed_in": "r²SCAN", "before_relaxation": {"source": "a calculated one from the Alexandria database", "space_group": "Pmmn", "origin_choice": 2, "cell": {"a": 4.306, "b": 5.37, "c": 4.664}, "sites": [["Nb", "2a", 0.25, 0.25, 0.159], ["Ni", "4e", 0.25, 0.0008, 0.6577], ["Ir", "2b", 0.25, 0.75, 0.1852]]}}, "notes_on_the_results": {"notes": ["The crystal lies 28 meV per atom above another structure of this formula, one from OQMD in space group Cmcm. That structure has a formation energy of −0.436 eV per atom and 13.0 Å³ per atom, and is listed with 8 atoms in its primitive cell. On its own mesh of k-points, that structure's gap is zero in r²SCAN.", "The NbIr₃ in the mixture lies 9 meV per atom below a measured form, which is in space group Pm-3m (COD 1538111).", "No lower state came from starting with parallel spins."]}, "run_times": {"relaxation_and_ground_state": ["The learned potential PET-OMat, first guess at the structure, which DFT may not use (8 atoms): 7 s on 4 vCPUs (Intel Xeon).", "r²SCAN single point, 5 runs (8 atoms): from 11 s (300 k-points, light settings) to 22 s (864 k-points) on 4 vCPUs (AMD EPYC), summing to 79 s.", "r²SCAN relaxation (8 atoms, 360 k-points, 5 steps): 10 s on 16 vCPUs (AMD EPYC).", "r²SCAN single point with band energies (8 atoms, 420 k-points, bands at 360 k-points): 7 s on 16 vCPUs (AMD EPYC).", "r²SCAN single point with density of states (8 atoms, 216 k-points, 1,728-point k-mesh for the density of states): 13 s on 16 vCPUs (AMD EPYC).", "r²SCAN+SOC single point with density of states (8 atoms, 216 k-points, 1,728-point k-mesh for the density of states): 30 s on 16 vCPUs (AMD EPYC).", "Together these used 22 vCPU-minutes."]}}